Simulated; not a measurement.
{"formula": "YZrB4", "space_group": "P6/mmm", "property": "electric field gradients and quadrupole couplings", "method": {"name": "r²SCAN", "program": "dft", "known_error": "In our tests on 74 crystals, 83 quadrupole couplings of various elements lay typically 10% from the measured ones, and within 25% four times in five, though small ones can be far off."}, "notes": ["The gradients are for atoms at rest. Vzz is the tensor's principal value of largest size. A coupling is the size of eQVzz/h, for the isotope's tabulated quadrupole moment Q (Stone, IAEA, INDC(NDS)-0833, 2021)."], "caution": "Some of these results are doubtful; see the notes after them.", "values": {"sites": {"Y": {"Vzz_1e21_V_per_m2": -0.64, "asymmetry": 0.0}, "Zr": {"Vzz_1e21_V_per_m2": 3.84, "asymmetry": 0.0, "isotope": "91Zr", "quadrupole_coupling_size_MHz": 16.3, "highest_NQR_line_MHz": 4.9}, "B": {"Vzz_1e21_V_per_m2": 0.22, "asymmetry": 0.0, "Vzz_axis": "along c", "isotope": "11B", "quadrupole_coupling_size_MHz": 0.217, "highest_NQR_line_MHz": 0.108}}}, "structure": {"cell": {"a": 3.22, "c": 7.444}, "sites": [["Y", "1a", 0, 0, 0], ["Zr", "1b", 0, 0, 0.5], ["B", "4h", "1/3", "2/3", 0.2649]], "relaxed_in": "r²SCAN", "starting_structure": "a calculated one, made by putting other elements into a structure from the Materials Project or the Crystallography Open Database and relaxing it with the learned potential PET-OMat"}, "ground_state": {"method": "r²SCAN", "program": "dft", "energy_above_hull_meV_per_atom": 0, "magnetic_order": "none"}, "notes_on_the_results": {"notes": ["By Löwdin's projections, B's p orbital along the axis of Vzz holds 0.90 electrons, and the two across it 0.84 each on average. These counts move charge from anions to cations, so they compare only between sites with like neighbours, and to about 0.03 electron. In our tests an imbalance of under 0.2 electron followed the gradient poorly.", "At Y and Zr, a coarser mesh of k-points may change the gradient by up to a quarter, or by 0.04 × 10²¹ V/m² where it is small."]}, "run_times": {"this_property": ["r²SCAN single point with electric field gradients, 2 runs (6 atoms): 12 s (3,600 k-points) and 16 s (6,875 k-points) on 4 vCPUs (AMD EPYC).", "r²SCAN single point (6 atoms, 1,575 k-points): 10 s on 4 vCPUs (AMD EPYC).", "Together these used 2.5 vCPU-minutes."]}}